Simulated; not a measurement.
{"material": "amorphous SiO₂/largely crystalline HfO₂ with an oxide layer of 75% Al and 25% Ce", "family": "dipole layers between amorphous silica and largely crystalline hafnia", "design": {"dopant": "Al", "codopant": "Ce", "share": 25}, "added_cations_1e14_per_cm2": {"Al": 5.44, "Ce": 1.81}, "method": "Learned potentials made this structure. NEP89 quenched the two films, and PET-MAD relaxed them, and then, with every mass set to 25 u, melted the middle of the stack at 5000 K, held it at 3200 K for 4.5 ps, cooled it to 1400 K in 9 ps and then to 100 K, and relaxed it. r²SCAN at 500 eV (PAW, Γ point, dipole correction) then relaxed it for up to 12 steps, towards 0.12 eV/Å. Atoms tagged 0 stayed where the potentials put them, and those tagged 2 moved as one body. The undoped stacks' and crystalline oxides' values were calculated beforehand in the DFT code, with the same PAW files. A threshold shift is the vacuum step of a blank, which is the same stack with a layer of HfO₂, less this stack's.", "check_against_measurements": "This method missed its check: for six elements, differences between mean shifts were 0.32 V off, where 0.25 was allowed and predicting no change gives 0.44. That supports a large change's direction, and not its size. The other quantities are unchecked. Measured with Al alone, in other stacks: +40 mV for each 10¹⁴/cm² (Suarez-Segovia et al., IEEE Electron Device Letters), and +0.12 V for 0.56 nm of its oxide (Zheng et al., IEEE Transactions on Electron Devices, 2022). No measured shift was compared for Ce.", "limits": "There is no silicon channel, gate metal or fixed charge, and the layer was put at the interface by hand. The potentials have no explicit long-range electrostatics. PET-MAD's energies favour large dipoles more than r²SCAN's do, so it probably exaggerates differences between layers. The slab's free faces can set its gap. The melt's height is fixed by an assumed volume for each oxide, which the added thickness mostly repeats.", "note": "This is one small glass. Its step scatters from glass to glass by 0.6 to 1.2 V, depending on the layer, so only the mean of many is a prediction. A state's shares are as the DFT code divides it among the atoms, and another division would give other shares.", "zero_of_the_shifts": "The blank only adds HfO₂ to HfO₂, which should shift nothing, yet its vacuum step lies 0.26 ± 0.05 V from that of the stack with no layer, for an unknown cause. So the zero of these shifts is unsure by about that much, and those from the blank were mostly more negative than the measured ones. This layer's mean shift is negative from the blank and positive from the stack with no layer, so the calculation doesn't show which way it moves a threshold.", "threshold_shift_of_all_cells_V": {"mean": -0.021, "standard_error": 0.073, "cells": 122, "mean_from_the_stack_with_no_layer": 0.248}, "r2SCAN": {"vacuum_step_hafnia_less_silica_eV": -0.247, "slab_gap_eV": 0.24, "highest_filled_state_shares": {"Si": 0.0, "O": 0.95, "Hf": 0.04, "Al": 0.01, "Ce": 0.0}, "lowest_empty_state_shares": {"Si": 0.0, "O": 0.04, "Hf": 0.0, "Al": 0.0, "Ce": 0.96}, "threshold_shift_V": -1.775, "largest_force_left_eV_per_angstrom": 0.116, "dopants": {"Al": {"effective_coordination_number": 4.2, "oxygen_bond_angstrom": 1.796, "share_of_its_oxygens_on_Si": 0.43, "share_of_its_oxygens_on_Hf": 0.74}, "Ce": {"effective_coordination_number": 4.1, "oxygen_bond_angstrom": 2.197, "share_of_its_oxygens_on_Si": 0.67, "share_of_its_oxygens_on_Hf": 0.44}}, "Si_O_Si_bridges": 39, "oxygens_on_one_Si": 18, "O_O_bonds": 0}, "structure_from_the_learned_potentials": {"cell_angstrom": [10.5, 10.5, 29.0], "elements": "Si O Si O Si O Si Si O O O Si O Si O O O Si O O O O Si O Si O O O O Si O O O O O O Si Si Si Si Si O O O O O Si O O O O O O O O O Si O O O Si Si O O O Si O Si O O Si Si O O Hf Hf O O Hf O Hf O O O O Hf Hf O Hf O Hf O O Hf O O O O O Hf O Hf O O O O Hf O O O O Hf O O Hf O O Hf Hf O O Hf O Hf Hf O Hf O O O Hf O O O Hf O O O O O O Hf Hf O O O Al O Al Al Al O O Ce Al Al O O O O O O O O Ce", "tags": "010100001111110111111101100110010010111010000111100000100001010011010010121221122121122112221112211121211111221211112211122212121221221222121222111111111111111111111", "positions_angstrom": [[3.743, 9.258, 7.415], [5.272, 2.727, 11.589], [0.996, 9.025, 6.573], [5.471, 0.51, 10.463], [5.669, 6.847, 7.581], [3.729, 0.395, 7.628], [1.188, 6.043, 6.254], [9.689, 3.949, 6.023], [8.353, 9.082, 8.966], [2.685, 8.671, 14.333], [2.113, 6.157, 17.616], [8.608, 0.3, 9.149], [1.028, 7.57, 10.204], [4.555, 3.365, 12.939], [6.398, 7.084, 9.006], [10.076, 8.218, 13.088], [3.239, 9.708, 11.879], [10.184, 6.08, 15.133], [0.381, 4.914, 10.131], [1.393, 10.17, 10.278], [3.022, 5.896, 10.348], [5.586, 3.86, 14.091], [3.985, 4.706, 6.375], [3.088, 1.628, 10.659], [5.616, 5.312, 14.861], [5.349, 4.508, 5.45], [6.988, 3.467, 7.283], [8.623, 0.469, 10.764], [5.045, 9.564, 13.591], [10.188, 5.199, 8.688], [9.614, 4.097, 7.65], [6.846, 0.641, 14.399], [8.946, 6.193, 8.973], [3.477, 3.138, 6.614], [1.627, 6.072, 12.267], [4.702, 2.614, 8.696], [3.256, 6.061, 11.981], [8.008, 1.344, 15.36], [4.649, 1.896, 10.244], [4.295, 1.884, 7.311], [1.916, 1.936, 13.901], [2.595, 9.152, 6.266], [4.532, 5.652, 7.626], [8.241, 4.316, 5.317], [0.747, 9.041, 8.184], [3.893, 4.727, 12.501], [1.409, 6.07, 10.643], [8.02, 7.367, 11.068], [7.486, 8.894, 13.337], [8.18, 1.117, 6.279], [0.695, 7.567, 5.907], [9.844, 1.242, 8.288], [0.072, 10.287, 6.085], [0.232, 5.026, 5.436], [1.448, 0.9, 12.691], [2.716, 5.594, 5.85], [6.854, 4.629, 6.132], [5.634, 1.477, 6.499], [7.288, 1.22, 8.69], [1.071, 8.637, 16.474], [9.772, 1.103, 6.637], [2.294, 0.401, 11.383], [5.046, 8.304, 7.078], [3.22, 8.6, 8.808], [9.532, 5.361, 13.764], [7.97, 7.472, 9.447], [6.85, 6.189, 6.642], [1.695, 8.819, 9.434], [0.929, 5.877, 7.865], [10.278, 2.436, 5.839], [3.726, 8.801, 13.12], [7.044, 1.832, 7.194], [1.913, 2.781, 17.816], [3.199, 3.09, 21.67], [8.411, 7.18, 12.988], [1.95, 6.582, 23.256], [6.053, 4.836, 23.68], [7.146, 1.58, 19.528], [2.995, 10.19, 19.486], [0.803, 4.832, 23.683], [1.95, 3.084, 23.256], [9.652, 1.253, 20.046], [8.448, 3.083, 21.671], [7.041, 8.205, 19.848], [1.897, 1.049, 15.271], [9.862, 8.332, 22.152], [7.2, 3.084, 23.257], [9.571, 8.33, 20.074], [5.691, 1.456, 18.1], [0.806, 8.332, 23.677], [4.612, 8.336, 22.152], [5.727, 10.086, 21.867], [9.97, 2.998, 18.283], [3.23, 3.116, 19.538], [9.008, 7.195, 15.429], [0.805, 1.334, 23.679], [8.447, 6.587, 21.67], [3.77, 0.69, 17.67], [9.627, 4.89, 19.996], [5.668, 8.165, 18.164], [3.246, 4.837, 23.628], [8.398, 6.646, 19.504], [0.476, 6.58, 21.867], [1.864, 4.744, 19.657], [4.329, 8.389, 19.925], [1.839, 8.463, 19.483], [7.971, 10.042, 19.589], [10.201, 4.717, 16.07], [0.478, 3.084, 21.866], [3.196, 10.083, 21.669], [7.382, 6.954, 17.776], [9.863, 4.832, 22.153], [10.035, 6.657, 18.173], [4.203, 6.052, 15.127], [0.206, 8.665, 18.292], [1.187, 0.213, 18.041], [8.497, 1.338, 23.628], [1.949, 10.082, 23.254], [2.815, 7.29, 16.027], [4.471, 1.341, 19.996], [6.255, 10.058, 18.347], [9.863, 1.335, 22.153], [6.054, 1.334, 23.682], [7.198, 6.585, 23.255], [8.443, 3.107, 19.603], [3.247, 8.334, 23.627], [3.165, 6.533, 19.448], [3.247, 1.336, 23.622], [9.101, 9.794, 18.038], [8.494, 4.835, 23.625], [4.612, 4.835, 22.153], [4.824, 3.328, 18.059], [8.498, 8.335, 23.628], [8.447, 10.086, 21.671], [0.506, 4.842, 18.195], [5.726, 3.085, 21.868], [3.197, 6.585, 21.67], [6.055, 8.337, 23.679], [0.884, 3.129, 13.974], [0.474, 10.083, 21.867], [4.309, 4.825, 20.117], [4.615, 1.334, 22.151], [7.201, 10.084, 23.258], [5.726, 6.586, 21.865], [6.38, 5.157, 16.32], [1.945, 1.452, 20.032], [5.777, 4.834, 18.044], [3.805, 8.455, 17.29], [0.53, 1.648, 18.948], [6.403, 9.41, 14.655], [9.869, 3.721, 14.523], [4.807, 6.278, 18.245], [3.459, 2.354, 13.562], [6.899, 0.244, 12.02], [7.339, 6.848, 16.025], [2.259, 1.229, 16.968], [7.165, 1.687, 16.713], [9.244, 0.249, 15.318], [4.076, 7.346, 12.463], [6.79, 6.312, 14.225], [8.538, 2.674, 14.614], [7.218, 4.631, 19.059], [1.126, 6.664, 14.971], [6.362, 8.366, 16.023], [0.298, 9.352, 14.659]]}, "structure_after_r2SCAN": {"cell_angstrom": [10.5, 10.5, 29.0], "elements": "Si O Si O Si O Si Si O O O Si O Si O O O Si O O O O Si O Si O O O O Si O O O O O O Si Si Si Si Si O O O O O Si O O O O O O O O O Si O O O Si Si O O O Si O Si O O Si Si O O Hf Hf O O Hf O Hf O O O O Hf Hf O Hf O Hf O O Hf O O O O O Hf O Hf O O O O Hf O O O O Hf O O Hf O O Hf Hf O O Hf O Hf Hf O Hf O O O Hf O O O Hf O O O O O O Hf Hf O O O Al O Al Al Al O O Ce Al Al O O O O O O O O Ce", "tags": "010100001111110111111101100110010010111010000111100000100001010011010010121221122121122112221112211121211111221211112211122212121221221222121222111111111111111111111", "positions_angstrom": [[3.743, 9.258, 7.415], [5.54, 2.625, 11.527], [0.996, 9.025, 6.573], [5.548, 0.456, 10.38], [5.669, 6.847, 7.581], [3.729, 0.395, 7.628], [1.188, 6.043, 6.254], [9.689, 3.949, 6.023], [8.348, 9.097, 8.885], [3.062, 8.788, 14.137], [2.538, 6.434, 17.447], [8.624, 0.286, 9.095], [1.082, 7.582, 10.244], [4.861, 3.471, 12.804], [6.398, 7.084, 9.006], [10.367, 8.313, 12.892], [3.431, 9.732, 11.682], [10.516, 6.251, 14.948], [0.429, 4.949, 10.123], [1.448, 10.216, 10.263], [3.104, 5.951, 10.123], [5.844, 3.984, 13.985], [3.985, 4.706, 6.375], [3.209, 1.674, 10.632], [5.933, 5.437, 14.774], [5.349, 4.508, 5.45], [6.988, 3.467, 7.283], [8.717, 0.456, 10.701], [5.387, 9.592, 13.299], [10.188, 5.199, 8.688], [9.614, 4.097, 7.65], [7.061, 0.79, 14.246], [8.946, 6.193, 8.973], [3.477, 3.138, 6.614], [1.946, 5.98, 12.182], [4.702, 2.614, 8.696], [3.533, 6.072, 11.719], [8.337, 1.512, 15.096], [4.767, 1.872, 10.209], [4.295, 1.884, 7.311], [2.19, 2.052, 13.801], [2.595, 9.152, 6.266], [4.532, 5.652, 7.626], [8.241, 4.316, 5.317], [0.747, 9.041, 8.184], [4.373, 4.787, 12.069], [1.528, 6.067, 10.596], [8.077, 7.437, 11.013], [7.822, 9.081, 13.194], [8.18, 1.117, 6.279], [0.695, 7.567, 5.907], [9.844, 1.242, 8.288], [0.072, 10.287, 6.085], [0.232, 5.026, 5.436], [1.69, 0.915, 12.682], [2.716, 5.594, 5.85], [6.854, 4.629, 6.132], [5.634, 1.477, 6.499], [7.288, 1.22, 8.69], [1.512, 8.908, 16.267], [9.772, 1.103, 6.637], [2.43, 0.424, 11.318], [5.046, 8.304, 7.078], [3.22, 8.6, 8.808], [9.866, 5.52, 13.574], [7.978, 7.489, 9.408], [6.85, 6.189, 6.642], [1.705, 8.834, 9.442], [0.929, 5.877, 7.865], [10.278, 2.436, 5.839], [4.024, 8.833, 12.873], [7.044, 1.832, 7.194], [2.423, 2.951, 17.647], [3.775, 3.352, 21.463], [8.676, 7.304, 12.879], [2.526, 6.844, 23.05], [6.629, 5.098, 23.473], [7.68, 1.838, 19.294], [3.51, 10.439, 19.336], [1.38, 5.095, 23.476], [2.527, 3.346, 23.05], [10.188, 1.516, 19.844], [9.024, 3.345, 21.464], [7.567, 8.471, 19.662], [2.264, 1.209, 15.172], [10.438, 8.594, 21.945], [7.776, 3.346, 23.05], [10.1, 8.592, 19.866], [6.187, 1.671, 17.911], [1.382, 8.595, 23.47], [5.189, 8.598, 21.945], [6.303, 10.348, 21.66], [10.493, 3.246, 18.096], [3.74, 3.347, 19.352], [9.308, 7.346, 15.211], [1.381, 1.596, 23.472], [9.023, 6.849, 21.463], [4.293, 0.875, 17.478], [10.176, 5.151, 19.778], [6.151, 8.431, 17.996], [3.822, 5.1, 23.422], [8.883, 6.896, 19.307], [1.052, 6.843, 21.66], [2.416, 5.001, 19.454], [4.863, 8.687, 19.715], [2.375, 8.652, 19.325], [8.523, 10.296, 19.382], [10.546, 4.891, 15.873], [1.054, 3.346, 21.659], [3.773, 10.346, 21.462], [7.826, 7.194, 17.605], [10.439, 5.094, 21.946], [10.492, 6.908, 17.952], [4.522, 6.195, 14.942], [0.73, 8.892, 18.138], [1.734, 0.403, 17.941], [9.073, 1.6, 23.421], [2.525, 10.345, 23.047], [3.227, 7.52, 15.87], [5.008, 1.563, 19.79], [6.831, 10.294, 18.092], [10.439, 1.597, 21.946], [6.631, 1.596, 23.475], [7.775, 6.847, 23.048], [8.963, 3.358, 19.415], [3.823, 8.596, 23.42], [3.63, 6.832, 19.265], [3.823, 1.598, 23.415], [9.656, 10.052, 17.828], [9.07, 5.098, 23.418], [5.189, 5.098, 21.946], [5.281, 3.518, 17.869], [9.074, 8.597, 23.422], [9.023, 10.348, 21.464], [0.98, 5.102, 18.04], [6.302, 3.347, 21.661], [3.774, 6.847, 21.463], [6.632, 8.599, 23.472], [1.153, 3.237, 13.812], [1.05, 10.345, 21.66], [4.954, 5.047, 19.846], [5.191, 1.596, 21.944], [7.777, 10.347, 23.051], [6.302, 6.848, 21.658], [6.702, 5.346, 16.231], [2.47, 1.716, 19.882], [6.126, 5.063, 18.128], [4.236, 8.686, 17.077], [1.073, 1.903, 18.767], [6.7, 9.533, 14.491], [10.161, 3.885, 14.347], [5.233, 6.574, 18.05], [3.698, 2.533, 13.4], [7.009, 0.337, 11.934], [7.671, 6.963, 15.886], [2.767, 1.394, 16.818], [7.604, 1.917, 16.471], [9.532, 0.398, 14.994], [4.325, 7.389, 12.185], [7.1, 6.412, 14.076], [8.822, 2.832, 14.298], [7.713, 4.905, 18.94], [1.422, 6.926, 14.831], [6.694, 8.488, 15.827], [0.637, 9.445, 14.463]]}, "run_times": ["melt and quench of 2 cells with the learned potential PET-MAD, 64 runs (165 atoms): 2,062 to 5,563 s each on 4 vCPUs (AMD EPYC, Intel Xeon).", "r²SCAN relaxation, 128 runs (165 atoms): 349 to 7,947 s each on 16 vCPUs (AMD EPYC, Intel Xeon).", "HSE06 single point, 4 runs (165 atoms): 695 to 924 s each on 16 vCPUs (AMD EPYC)."]}